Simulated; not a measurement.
{"formula": "Rb5Li6B11O22", "space_group": "C2", "property": "band gap under pressure", "method": {"name": "r²SCAN, from cells of slightly less and more volume with the shape and atoms relaxed, at 0 K", "program": "dft", "known_error": "In our tests of r²SCAN on nine mostly stiff crystals without moments, the gap's dE/d ln V was on average 1.0 eV from the measured one and its dE/dP 7 meV per GPa, though a soft crystal's error per GPa can be many times that."}, "notes": ["The remaining notes are on the crystal's structure and ground state.", "The gap in r²SCAN is typically 20 to 30% too narrow, by our tests."], "structure": {"cell": {"a": 11.636, "b": 7.111, "c": 13.756, "beta": 106.98}, "sites": [["Rb", "2a", 0, 0, 0], ["Rb", "4c", 0.1795, 0.145, 0.7873], ["Rb", "4c", 0.2019, 0.3383, 0.4112], ["Li", "4c", 0.0805, 0.5249, 0.5946], ["Li", "4c", 0.2084, 0.3115, 0.046], ["Li", "4c", 0.2254, 0.6758, 0.7678], ["B", "2b", 0, 0.1488, 0.5], ["B", "4c", 0.0053, 0.8547, 0.4093], ["B", "4c", 0.0127, 0.7161, 0.7654], ["B", "4c", 0.0485, 0.4173, 0.164], ["B", "4c", 0.1457, 0.5602, 0.9257], ["B", "4c", 0.1572, 0.9091, 0.3162], ["O", "2b", 0, 0.3376, 0.5], ["O", "2b", 0, 0.7477, 0.5], ["O", "4c", 0.0462, 0.0453, 0.5892], ["O", "4c", 0.0517, 0.5333, 0.2454], ["O", "4c", 0.0629, 0.4119, 0.9144], ["O", "4c", 0.0633, 0.75, 0.6813], ["O", "4c", 0.07, 0.8637, 0.2253], ["O", "4c", 0.1181, 0.7105, 0.8587], ["O", "4c", 0.1305, 0.8771, 0.4067], ["O", "4c", 0.1408, 0.3125, 0.1587], ["O", "4c", 0.2362, 0.4805, 0.6831], ["O", "4c", 0.2504, 0.0558, 0.0012]], "relaxed_in": "r²SCAN", "starting_structure": "a measured one from the Crystallography Open Database"}, "values": {"gap_slope_with_pressure_meV_per_GPa": 109, "gap_slope_with_log_volume_eV": -5.07, "least_direct_gap_slope_with_log_volume_eV": -4.36, "hydrostatic_bulk_modulus_GPa": 46.5}, "ground_state": {"method": "r²SCAN", "program": "dft", "energy_above_hull_meV_per_atom": 2, "band_gap_eV": 4.99, "magnetic_order": "none"}, "notes_on_the_results": {"notes": ["With 2% less and more volume (steps of 0.02 in ln V), and the shape and atoms relaxed, the pressure changes by +0.96 and −0.90 GPa, which is a bulk modulus of 46.5 GPa. Each 1% of volume changes a by 0.43%, b by 0.17% and c by 0.55%, and the angles too.", "The r²SCAN gap changes by +103 meV when squeezed and by −99 meV when stretched, so dE/d ln V is −5.07 eV and dE/dP is 108.9 meV per GPa.", "The least direct gap changes by +87 meV when squeezed and by −87 meV when stretched, so its dE/d ln V is −4.36 eV and its dE/dP is 93.7 meV per GPa."]}, "run_times": {"this_property": ["r²SCAN relaxation in a fixed cell, 7 runs (44 atoms, 72 k-points): from 30 s (1 step) to 1.8 min (8 steps) on 16 vCPUs (AMD EPYC), summing to 7.6 min.", "r²SCAN single point with band energies, 3 runs (44 atoms, 24 k-points): from 26 s (bands at 32 k-points) to 51 s (bands at 46 k-points) on 16 vCPUs, summing to 1.8 min.", "Together these used 2.5 vCPU-hours."]}}